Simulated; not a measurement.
{"formula": "Rb5O2Br", "space_group": "Cmcm", "property": "relaxed structure and formation energy", "method": {"name": "r²SCAN+rVV10", "program": "dft"}, "notes": ["The hull is built from a list of measured and predicted phases of these elements, in the same method. Most of those were relaxed by a learned potential and then loosely by DFT, which in a few left the potential's cell as it was.", "A label such as Rb1 counts that element's sites, in the structure's order.", "The formation energy is relative to bcc Rb, O₂ molecules and solid Br₂.", "Our list of phases has no other structure of this formula, so none was compared."], "caution": "Some of these results are doubtful; see the notes after them.", "values": {"formation_energy_eV_per_atom": -1.293, "energy_above_hull_meV_per_atom": 55, "cohesive_energy_eV_per_atom": 2.71, "band_gap_eV": 0.81, "gap_is_direct": true, "least_direct_gap_eV": 0.81, "density_g_per_cm3": 3.6, "volume_Å3_per_atom": 31.08, "magnetic_order": "none", "dimensions_of_bonding": 3, "is_polar": false, "nearest_neighbours_Å": {"Rb–O": 2.61, "Rb–Br": 3.44}, "neighbours": {"Rb1": "2 O at 2.76 Å (152° apart), 3 Br (1 at 3.56 and 2 at 3.93 Å) and 2 Rb at 3.66 Å [distorted RbO₂Br₃ trigonal bipyramid]", "Rb2": "2 O at 2.61 and 2.68 Å (98° apart) and 2 Br at 3.44 Å [RbO₂Br₂, with angles of 93, 98, 112 and 123°]", "Rb3": "3 O (1 at 2.70 and 2 at 2.88 Å), 11 Rb at 3.69 to 4.26 Å and 2 Br at 3.84 and 4.26 Å", "O": "6 Rb at 2.61 to 2.88 Å", "Br": "11 Rb at 3.44 to 4.26 Å"}, "shortest_distances_of_other_pairs_Å": {"Rb–Rb": 3.47}, "lowest_mixture_of_other_formulas": [{"formula": "Rb3OBr", "space_group": "Pnma", "share_of_atoms": 0.625, "formation_energy_eV_per_atom": -1.483, "structure_is_by_analogy": true}, {"formula": "Rb2O", "space_group": "Fm-3m", "share_of_atoms": 0.375, "formation_energy_eV_per_atom": -1.123, "structure_is_from": "the Materials Project"}], "energy_above_that_mixture_meV_per_atom": 55}, "structure": {"cell": {"a": 5.682, "b": 12.537, "c": 13.965}, "sites": [["Rb", "4c", 0, 0.1979, 0.25], ["Rb", "8f", 0, 0.0526, 0.615], ["Rb", "8f", 0, 0.3392, 0.5273], ["O", "8f", 0, 0.1456, 0.0582], ["Br", "4c", 0, 0.4815, 0.25]], "relaxed_in": "r²SCAN+rVV10", "before_relaxation": {"source": "a calculated one from the Alexandria database", "space_group": "Cmcm", "cell": {"a": 5.716, "b": 14.189, "c": 14.103}, "sites": [["Rb", "4c", 0, 0.1899, 0.25], ["Rb", "8f", 0, 0.0411, 0.6118], ["Rb", "8f", 0, 0.3244, 0.5204], ["O", "8f", 0, 0.1416, 0.0553], ["Br", "4c", 0, 0.4337, 0.25]]}}, "notes_on_the_results": {"notes": ["DFT reaches this structure both by itself and after a learned potential has taken the relaxation's first steps. No distortion of lower symmetry was looked for, except any that an order of spins or orbitals brings, so the crystal may be unstable against one.", "The crystal's relaxation moved far from the starting structure.", "No moments survive from a start with parallel spins.", "The band gap is direct, at Γ. The valence bands are as high at the zone-boundary point k = (0, 1, 0), to within 0.01 eV. Here k is in the reciprocal axes of the conventional cell.", "At its size, the gap in r²SCAN+rVV10 is typically 20 to 40% too narrow, by our tests, and can be under half the real one."], "on_the_method": {"known_error": "On compounds with a large volume per atom in our tests, it missed measured formation enthalpies by 0.06 eV per atom and volumes by 1.7% on average. Its competing phases and elements may have used any of our builds. Put on one zero, their energies agreed within 0.13 meV per atom in nine of ten, but about one magnetic run in fifty ended in another state."}}, "run_times": {"relaxation_and_ground_state": ["The learned potential PET-MAD, first guess at the structure, which DFT may not use (16 atoms): 19 s on 4 vCPUs (AMD EPYC).", "r²SCAN+rVV10 single point, 2 runs (16 atoms, 16 k-points, spin-polarised): 32 to 37 s each on 4 vCPUs (Intel Xeon).", "r²SCAN+rVV10 single point (16 atoms, 80 k-points): 11 s on 16 vCPUs (Intel Xeon).", "r²SCAN+rVV10 relaxation, 3 runs (16 atoms): from 8 s (24 k-points, 2 steps) to 23 s (40 k-points, 6 steps) on 16 vCPUs (Intel Xeon), summing to 42 s.", "r²SCAN+rVV10 single point with band energies, 2 runs (16 atoms, 48 k-points): 9 s (bands at 9 k-points) and 13 s (bands at 59 k-points) on 16 vCPUs (Intel Xeon).", "Together these used 26 vCPU-minutes."]}}